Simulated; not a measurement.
{"formula": "Co3Pd", "space_group": "I4/mmm", "property": "magnetic ground state among collinear orders", "method": {"name": "r²SCAN", "program": "dft", "known_error": "On metals of V to Ni other than oxides and halides in our tests, it told rightly whether a magnet has a net moment or is an antiferromagnet in 82 of 96, made strong magnets' net moments 14% too large on average, and gave moments to 13 of 22 that have no magnetic order. Its competing phases and elements may have used any of our builds. Put on one zero, their energies agreed within 0.13 meV per atom in nine of ten, but about one magnetic run in fifty ended in another state."}, "notes": ["The moments are spins alone, and a site's is that within a sphere whose radius is about 0.4 of its atom's shortest bond.", "A label such as Co1 counts that element's sites, in the structure's order.", "Moments that are too large can reverse the polarisation's sign, as they do in iron.", "r²SCAN puts the magnetic metals Cr, Fe and Co too low in energy beside many of their compounds, so one that has been made can seem unstable, most of all where that element is among its competing phases.", "In our tests r²SCAN made most magnetic metals' net moments too large, a few by over half. A weak moment can be several times too large, and even a large one may not be real."], "caution": "Some of these results are doubtful; see the notes after them.", "structure": {"cell": {"a": 3.657, "c": 7.195}, "sites": [["Co", "2a", 0, 0, 0], ["Co", "4d", 0, 0.5, 0.25], ["Pd", "2b", 0, 0, 0.5]], "relaxed_in": "r²SCAN", "starting_structure": "a calculated one from the Alexandria database"}, "values": {"magnetic_order": "ferromagnetic", "kind_of_order_is_decided_in_this_method": true, "net_moment_μB_per_formula_unit": 6.16, "magnetisation_T": 1.49, "site_moments_μB": {"Co1": 2.02, "Co2": 2.12, "Pd": 0.28}, "spin_polarisation_at_fermi_level_percent": -59, "list_of_orders": [{"order": "parallel spins", "energy_meV_per_magnetic_atom": 0}, {"order": "spins opposed in 1/4 of the Co1–Co2 pairs at 2.56 Å, 1/4 of the Co2–Co2 pairs at 2.59 Å and half at 3.60 Å", "energy_meV_per_magnetic_atom": 185}, {"order": "spins opposed in half of the Co1–Co2 pairs at 2.56 Å, none of the Co2–Co2 pairs at 2.59 Å and all at 3.60 Å", "energy_meV_per_magnetic_atom": 209}, {"order": "spins opposed in all of the Co1–Co2 pairs at 2.56 Å, none of the Co2–Co2 pairs at 2.59 Å and none at 3.60 Å", "energy_meV_per_magnetic_atom": 419}]}, "ground_state": {"method": "r²SCAN", "program": "dft", "energy_above_hull_meV_per_atom": 65}, "notes_on_the_results": {"notes": ["By their coarse meshes of k-points, the list's energies can be several meV off.", "The polarisation is averaged over about 0.1 eV, and is negative since it favours the minority spin.", "Another structure of this formula, one built by analogy with a form of Co₃Pt, in space group P6_3/mmc, lies 41 meV per atom below the crystal.", "This is the lowest state found from 11 collinear starts. The list's distances and energies, per Co, are from rougher runs with fewer k-points, on the structure relaxed from parallel spins. With the two compared states relaxed and with the full k-points, the best other state of short period (spins opposed in half of the Co1–Co2 pairs at 2.56 Å, none of Co2–Co2 at 2.59 Å and all at 3.60 Å) lies 166 meV per Co higher. An order that turns over less often, as with two layers up and two down, or unevenly, as with one spin in four, lies closer to parallel spins, at +140 meV per Co with the full k-points, but isn't counted as the best other state. The list leaves out further states, from +224 up."]}}